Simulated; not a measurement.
{"material": "amorphous Ge₂₅Se₇₀S₅", "family": "selector and phase-change alloys", "design": {"base": "Se", "second": "Ge", "second_percent": 25, "third": "S", "third_percent": 5, "fourth": null, "fourth_percent": 0}, "nominal_atomic_percent": {"Ge": 25.0, "S": 5.0, "Se": 70.0}, "method": "One cell of this glass, which learned potentials quenched from the melt and DFT then relaxed. One cell's values scatter about the glass's. The melts were cooled under a load, which was chosen to bring six trial glasses near their measured densities. So fast a quench leaves more disorder than a real glass has, and the composition may really crystallise or unmix. VASP then calculated the cells in r²SCAN+rVV10 at one k-point, without spin. A learned potential proposes how the ions follow a strain or a field, and directions in which it slides are pinned. That can leave one cell's modulus a fifth too high. The moduli are Voigt's averages, an upper bound. Neighbours are counted within 0.4 Å of the sum of their covalent radii but not across four-membered rings, and their means are over the atoms. The mean bond length averages each kind of bond's median. The formation energy is from the elements' crystals and molecules, with no correction. The electrons' responses are plain r²SCAN's. The spectrum is of independent electrons on a finer mesh, with the empty bands raised by HSE06's shift. Tauc's line is fitted where α is 100,000 to 400,000 per cm. The index is at 1550 nm, from that spectrum alone. The index leaves out the defects' absorption, below the Tauc gap or under 0.25 eV in r²SCAN. A nearly gapless cell's index can be a fifth from the others'.", "check_against_measurements": {"summary": "Against measurements on chalcogenide films and glasses, this method's mean error, and its root-mean-square error in a change, were: density 3% low and 4% (32 cases, and 1 with no value); Young's modulus 14% low and 20% (32 cases); index 7% high and 11% (18 cases); dielectric constant κ 4% high and 24% (8 cases, and 2 with no value); Tauc gap 22% low and 29% (27 cases). Over amorphous materials of all sorts, they were 1% high and 2% for 50 bond lengths, and 1% high and 13% for 53 coordination numbers. Between like materials the Tauc gap did no better than predicting no change. There were too few cases to judge dielectric constant κ. No formation energy or thermal conductivity was compared.", "properties": {"density": {"bar": "met", "least_change_taken_as_resolved": "10%"}, "Young's modulus": {"bar": "missed, with an error in a change of 20%, against a bar of 13% and 44% for predicting no change", "least_change_taken_as_resolved": "22%"}, "refractive index": {"bar": "missed, with an error in a change of 11%, against a bar of 3.5% and 22% for predicting no change", "least_change_taken_as_resolved": "13%"}, "mean bond length": {"bar": "missed, with an error in a change of 2.7% among films, against a bar of 2% and 22% for predicting no change", "least_change_taken_as_resolved": "4%"}, "mean coordination number": {"bar": "missed, with an error in a change of 13% (15% among films), against a bar of 10% and 69% for predicting no change", "least_change_taken_as_resolved": "17%"}}, "failed": {"Tauc gap, between like materials": "an error in a change of 29%, against a bar of 9% and 24% for predicting no change"}}, "atoms_in_the_cell": {"Ge": 25, "S": 5, "Se": 70}, "density_g_per_cm3": 3.986, "youngs_modulus_gpa": 10.734, "mean_coordination": 2.52, "mean_bond_length_angstrom": 2.363, "formation_energy_ev_per_atom": -0.144, "static_dielectric_constant": 7.63, "refractive_index": 2.401, "tauc_gap_ev": 1.708, "bulk_modulus_gpa": 9.934, "shear_modulus_gpa": 4.066, "electronic_dielectric_constant": 5.759, "hse06_gap_between_levels_at_gamma_ev": 1.353, "failures": [], "structure_from_the_learned_potential": {"cubic_cell_side_angstrom": 14.558, "positions_angstrom": {"Ge": [[6.156, 14.442, 5.143], [11.509, 0.417, 8.97], [1.338, 8.201, 6.507], [1.641, 6.544, 4.083], [1.951, 11.5, 7.031], [9.566, 8.093, 4.309], [14.478, 3.821, 3.025], [9.741, 7.613, 7.399], [5.409, 4.269, 0.166], [0.356, 13.973, 8.749], [5.337, 13.296, 2.005], [8.669, 0.018, 2.769], [3.467, 0.334, 7.156], [7.861, 11.163, 10.449], [0.444, 3.792, 11.376], [3.598, 8.9, 8.904], [6.184, 8.79, 10.875], [11.464, 12.688, 1.497], [13.023, 8.594, 11.764], [12.184, 1.262, 2.93], [11.822, 5.9, 11.244], [7.9, 0.107, 11.181], [13.67, 11.196, 13.838], [3.125, 2.13, 12.885], [6.603, 7.804, 2.174]], "S": [[1.461, 8.341, 8.728], [6.956, 9.778, 8.983], [11.462, 7.46, 12.864], [5.618, 12.535, 4.076], [0.939, 1.916, 12.558]], "Se": [[9.895, 5.322, 6.742], [10.607, 2.527, 8.525], [2.348, 0.67, 9.189], [4.128, 10.624, 7.349], [11.873, 13.999, 14.112], [4.91, 1.748, 4.274], [0.381, 3.613, 8.983], [12.891, 4.135, 12.416], [3.689, 2.463, 6.201], [11.688, 13.462, 7.191], [14.177, 13.486, 14.075], [6.354, 12.953, 10.737], [10.154, 13.701, 10.657], [8.03, 8.538, 6.035], [9.715, 5.4, 10.229], [9.275, 7.641, 9.712], [12.028, 2.529, 4.927], [14.328, 2.875, 5.185], [4.383, 10.251, 0.748], [13.905, 2.085, 1.499], [14.494, 6.487, 5.768], [2.226, 13.487, 5.709], [2.903, 13.204, 13.883], [6.587, 0.757, 1.826], [4.233, 0.07, 12.558], [8.854, 8.615, 2.144], [2.186, 4.518, 2.995], [4.381, 6.398, 14.52], [12.804, 4.251, 8.473], [3.365, 7.495, 5.43], [5.895, 6.472, 10.513], [14.392, 6.752, 1.037], [8.527, 0.06, 5.138], [2.214, 5.318, 11.979], [0.824, 11.703, 9.137], [7.032, 4.319, 1.96], [10.057, 1.741, 1.961], [9.837, 11.78, 9.296], [8.883, 4.05, 13.798], [3.664, 2.722, 0.565], [12.602, 10.908, 11.738], [11.431, 9.523, 4.723], [7.781, 9.731, 12.361], [6.149, 11.743, 0.415], [13.148, 7.228, 9.819], [4.951, 6.952, 8.396], [3.851, 3.752, 11.301], [0.591, 10.246, 5.566], [0.752, 8.307, 12.356], [6.066, 5.842, 3.427], [5.664, 14.043, 7.412], [13.892, 14.136, 6.581], [7.293, 2.067, 10.014], [4.851, 9.294, 2.818], [12.601, 13.538, 3.392], [13.42, 0.324, 10.354], [11.722, 8.896, 6.994], [1.15, 10.001, 13.958], [12.291, 10.506, 1.104], [3.983, 9.624, 11.136], [8.36, 1.496, 8.019], [3.038, 13.829, 1.576], [9.954, 2.226, 12.816], [10.121, 5.765, 4.425], [12.991, 5.68, 2.542], [1.138, 8.171, 2.42], [9.161, 12.405, 1.933], [6.747, 3.986, 12.738], [8.516, 0.467, 13.438], [6.509, 7.35, 14.411]]}}, "structure_relaxed_by_dft": {"cubic_cell_side_angstrom": 14.622, "positions_angstrom": {"Ge": [[6.078, 14.412, 5.096], [11.694, 0.437, 9.25], [1.186, 8.361, 6.16], [1.389, 6.462, 3.842], [1.852, 11.675, 6.826], [10.04, 7.933, 4.371], [13.955, 3.854, 3.075], [10.118, 7.703, 7.483], [5.691, 4.441, 0.113], [0.385, 14.113, 8.813], [4.989, 13.132, 2.014], [8.469, 14.25, 2.59], [3.473, 0.337, 7.157], [7.824, 11.294, 10.358], [0.46, 3.869, 11.757], [3.521, 8.986, 8.564], [6.189, 8.868, 10.515], [11.368, 12.537, 1.505], [13.259, 8.719, 11.888], [11.832, 1.057, 3.044], [11.989, 6.006, 11.445], [7.903, 0.235, 11.184], [13.832, 11.344, 13.932], [3.231, 2.382, 13.067], [7.131, 7.674, 2.428]], "S": [[1.385, 8.388, 8.4], [7.028, 9.999, 8.736], [11.652, 7.632, 13.002], [5.176, 12.575, 4.154], [1.038, 2.024, 12.969]], "Se": [[10.296, 5.378, 7.049], [10.916, 2.544, 8.655], [2.461, 0.592, 9.267], [4.018, 10.705, 7.01], [11.854, 14.041, 14.336], [4.893, 1.708, 4.243], [0.523, 3.541, 9.398], [12.894, 4.163, 12.661], [3.815, 2.475, 6.226], [11.824, 13.555, 7.44], [14.172, 13.649, 14.266], [6.374, 13.107, 10.785], [10.177, 13.821, 10.898], [8.422, 8.498, 6.01], [9.867, 5.633, 10.359], [9.599, 7.88, 9.788], [11.482, 2.26, 5.068], [13.594, 3.242, 5.334], [4.394, 9.828, 2.378], [13.597, 1.928, 1.726], [14.328, 6.652, 5.541], [2.114, 13.727, 5.652], [2.991, 13.438, 13.687], [6.402, 0.402, 1.668], [4.426, 0.384, 12.636], [9.47, 8.005, 2.094], [1.68, 4.235, 3.127], [4.585, 6.538, 0.147], [13.062, 4.313, 8.794], [3.142, 7.637, 4.977], [5.935, 6.578, 9.975], [14.36, 6.416, 0.671], [8.447, 14.225, 4.963], [2.135, 5.511, 12.36], [0.716, 11.775, 8.929], [7.361, 4.268, 1.837], [9.799, 1.444, 1.864], [9.928, 11.938, 9.487], [9.04, 4.172, 13.671], [3.894, 2.983, 0.635], [12.832, 11.038, 11.801], [11.819, 9.468, 4.703], [7.627, 9.779, 12.191], [5.403, 11.168, 0.735], [13.451, 7.209, 10.042], [5.042, 7.229, 7.893], [3.771, 4.046, 11.456], [0.481, 10.474, 5.312], [0.94, 8.538, 12.53], [6.34, 5.671, 3.412], [5.672, 14.081, 7.39], [13.772, 0.11, 6.84], [7.455, 2.136, 9.87], [6.222, 9.404, 3.781], [12.164, 13.391, 3.578], [13.61, 0.165, 10.629], [12.072, 9.021, 7.037], [1.344, 10.316, 14.052], [12.436, 10.47, 1.061], [3.953, 9.638, 10.799], [8.66, 1.396, 8.022], [2.826, 13.955, 1.343], [10.026, 2.202, 12.839], [10.52, 5.628, 4.677], [12.713, 5.715, 2.184], [1.0, 7.905, 2.0], [9.032, 12.156, 1.588], [6.901, 4.275, 12.646], [8.368, 0.662, 13.48], [6.559, 7.781, 0.111]]}}, "run_times": ["melt and quench on a learned NEP in LAMMPS, and an anneal on PET-MAD-S 1.6, 6 runs (100 atoms): 1,013 to 1,181 s each on 4 vCPUs (AMD EPYC).", "r²SCAN+rVV10 relaxation in VASP, 6 runs (100 atoms): 610 to 1,717 s each on 16 vCPUs (AMD EPYC, Intel Xeon).", "r²SCAN response to a field in VASP, 4 runs (100 atoms): 1,202 to 1,929 s each on 16 vCPUs (Intel Xeon).", "r²SCAN+rVV10 force constants in VASP, 4 runs (100 atoms): 598 to 947 s each on 16 vCPUs (AMD EPYC, Intel Xeon).", "r²SCAN+rVV10 elastic constants in VASP, 6 runs (100 atoms): 737 to 1,192 s each on 16 vCPUs (AMD EPYC, Intel Xeon).", "HSE06 levels in VASP, 4 runs (100 atoms): 155 to 187 s each on 16 vCPUs (AMD EPYC, Intel Xeon).", "r²SCAN optical spectrum in VASP, 4 runs (100 atoms): 410 to 1,682 s each on 16 vCPUs (AMD EPYC, Intel Xeon)."]}